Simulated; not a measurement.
{"formula": "Ti3Mn2Cu", "space_group": "P4/mmm", "property": "plasma frequency and Fermi velocity", "method": {"name": "r²SCAN", "program": "The DFT code and BoltzTraP2 26.3.1", "known_error": "In our tests on 28 metals, its plasma frequencies missed the measured ones by 13% in the median and were mostly too high, most of all in the magnets Fe and FeSn, at 1.7 and 2.6 times the measured."}, "notes": ["BoltzTraP2 interpolated the bands from 528 irreducible k-points. The sums over the Fermi surface are at 300 K, without spin–orbit coupling. The plasma frequency is Drude's, unscreened. All electrons are taken to have one mean free path λ, which isn't calculated. Correlations that make electrons heavier are left out.", "These are the figures of the magnetic order that is given, and can change much with that order.", "The remaining notes are on the crystal's structure and ground state.", "r²SCAN can give a metal moments that are too large, or that the real one lacks, and can choose the wrong order."], "values": {"plasma_frequency_eV": 4.63, "rms_fermi_velocity_1e5_m_per_s": 3.5, "resistivity_times_mean_free_path_1e-16_ohm_m2": 8.66, "lowest_plasma_frequency_eV": 3.73, "highest_plasma_frequency_eV": 5.01, "resistivity_times_mean_free_path_along_best_axis_1e-16_ohm_m2": 7.35, "resistivity_times_mean_free_path_along_worst_axis_1e-16_ohm_m2": 13.4, "spin_polarisation_of_current_percent": 14}, "structure": {"cell": {"a": 3.037, "c": 9.39}, "sites": [["Ti", "1a", 0, 0, 0], ["Ti", "2g", 0, 0, 0.3312], ["Mn", "2h", 0.5, 0.5, 0.1648], ["Cu", "1d", 0.5, 0.5, 0.5]], "relaxed_in": "r²SCAN", "starting_structure": "a calculated one from the Open Quantum Materials Database"}, "ground_state": {"method": "r²SCAN", "program": "dft", "energy_above_hull_meV_per_atom": 21, "magnetic_order": "ferrimagnetic"}, "notes_on_the_results": {"notes": ["The plasma frequency is 5.01 eV in the ab plane and 3.73 along c, with a root mean square of 4.63.", "The resistivity times λ is 7.35 × 10⁻¹⁶ Ω m² in the ab plane and 13.4 along c, with a harmonic mean of 8.66.", "The mean plasma frequency is 3.50 eV for the majority spin and 3.03 eV for the minority spin, which add in squares. In these sums the two spins have 0.33 and 0.64 states per eV and atom, with root-mean-square velocities of 4.54 and 2.82 × 10⁵ m/s. With one relaxation time, the current's spin polarisation is 14%, in favour of the majority spin."]}, "run_times": {"this_property": ["r²SCAN single point with band energies (6 atoms, 1,014 k-points, bands at 98 k-points, spin-polarised): 33 s on 4 vCPUs (AMD EPYC).", "r²SCAN single point with band energies, 4 runs (6 atoms, 1,014 k-points, spin-polarised): from 14 s (bands at 216 k-points) to 15 s (bands at 320 k-points) on 16 vCPUs (AMD EPYC), summing to 58 s.", "BoltzTraP2, band interpolation and Boltzmann transport, 3 runs (6 atoms, 14 bands): from 10 s (98 irreducible k-points) to 12 s (216 irreducible k-points) on 4 vCPUs (AMD EPYC), summing to 33 s.", "Together these used 20 vCPU-minutes."]}}